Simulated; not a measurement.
{"formula": "ZnGaON", "space_group": "P1", "property": "Bader charges", "method": {"name": "r²SCAN, with Bader's analysis of the density", "program": "our DFT code", "known_error": "In our tests on over 100 crystals, our DFT code's and VASP's mean charges of an element differed by 0.01 e in the median, and by about 0.3 e at most, in perchlorates, where our DFT code's match a calculation with all the electrons."}, "notes": ["Sites are numbered by element in the order of the structure's list, and are given only where an element's atoms differ by 0.05 e or more.", "A Bader charge is not an oxidation state: in a salt it's usually smaller, and in an alloy it also counts how the atoms share the space.", "Our own script averages the atoms' charges, and gives any maximum of the density on a bond between two like atoms of a non-metal or metalloid to those atoms.", "Electrons between the atoms, as in an electride, count as an atom's unless the density has a maximum there."], "caution": "The crystal's structure or ground state is in some doubt; see the notes after the results.", "structure": {"cell": {"a": 6.443, "b": 6.447, "c": 10.402, "alpha": 89.97, "beta": 89.87, "gamma": 60.15}, "sites": [["Zn", "1a", 0, 0, 0], ["Zn", "1a", 0.01, 0.495, 0.0006], ["Zn", "1a", 0.1656, 0.6671, 0.7613], ["Zn", "1a", 0.1763, 0.1584, 0.7565], ["Zn", "1a", 0.504, 0.4891, 0.5204], ["Zn", "1a", 0.515, 0.4848, 0.0039], ["Zn", "1a", 0.6721, 0.6709, 0.2674], ["Zn", "1a", 0.68, 0.6665, 0.7565], ["Ga", "1a", 0.0067, 0.9952, 0.5211], ["Ga", "1a", 0.0177, 0.4921, 0.526], ["Ga", "1a", 0.1774, 0.6577, 0.2727], ["Ga", "1a", 0.1878, 0.1572, 0.2701], ["Ga", "1a", 0.508, 0.0033, 0.5213], ["Ga", "1a", 0.5133, 0.0011, 0.0144], ["Ga", "1a", 0.6698, 0.1567, 0.2716], ["Ga", "1a", 0.6798, 0.1506, 0.7629], ["O", "1a", 0.0117, 0.9937, 0.2117], ["O", "1a", 0.023, 0.4868, 0.2086], ["O", "1a", 0.1789, 0.663, 0.9648], ["O", "1a", 0.1894, 0.1532, 0.9664], ["O", "1a", 0.5035, 0.4884, 0.2121], ["O", "1a", 0.5154, 0.482, 0.7115], ["O", "1a", 0.6671, 0.6758, 0.9656], ["O", "1a", 0.6828, 0.6664, 0.4582], ["N", "1a", 0.0003, 0.9994, 0.7027], ["N", "1a", 0.0106, 0.4914, 0.7051], ["N", "1a", 0.1664, 0.6671, 0.4521], ["N", "1a", 0.1753, 0.1617, 0.452], ["N", "1a", 0.5058, 0.0029, 0.201], ["N", "1a", 0.5109, 0.9991, 0.701], ["N", "1a", 0.6705, 0.157, 0.9498], ["N", "1a", 0.6819, 0.1536, 0.4511]], "relaxed_in": "r²SCAN", "starting_structure": "a calculated one from the Open Quantum Materials Database"}, "values": {"mean_charges_e": {"Zn": 1.2, "Ga": 1.72, "O": -1.31, "N": -1.61}, "charges_of_unlike_sites_e": {"Zn1": 1.22, "Zn2": 1.29, "Zn3": 1.17, "Zn4": 1.13, "Zn5": 1.18, "Zn6": 1.23, "Zn7": 1.23, "Zn8": 1.17, "Ga1": 1.66, "Ga2": 1.67, "Ga3": 1.78, "Ga4": 1.73, "Ga5": 1.67, "Ga6": 1.78, "Ga7": 1.72, "Ga8": 1.71, "N1": -1.6, "N2": -1.57, "N3": -1.61, "N4": -1.63, "N5": -1.62, "N6": -1.6, "N7": -1.6, "N8": -1.62}, "mean_basin_volumes_Å3": {"Zn": 10.6, "Ga": 9.3, "O": 13.1, "N": 13.8}}, "ground_state": {"method": "r²SCAN", "program": "our DFT code", "energy_above_hull_meV_per_atom": 91, "magnetic_order": "none"}, "notes_on_the_results": {"notes": ["The remaining notes are on the crystal's structure and ground state.", "The crystal lies 91 meV per atom above another structure of this formula, one from our own calculations in space group P3m1.", "The ground state's bands, in r²SCAN, touch or overlap only slightly, and that functional can close a real gap."]}, "run_times": {"this_property": ["Our DFT code, r²SCAN single point with Bader charges (32 atoms, 256 k-points): 1.8 min on 16 vCPUs (AMD EPYC)."]}}